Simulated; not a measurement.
{"formula": "La2Pt4GaAs3", "space_group": "P-4m2", "property": "electric field gradients and quadrupole couplings", "method": {"name": "r²SCAN", "program": "dft", "known_error": "In our tests on 74 crystals, 83 quadrupole couplings of various elements lay typically 10% from the measured ones, and within 25% four times in five, though small ones can be far off."}, "notes": ["The gradients are for atoms at rest. Vzz is the tensor's principal value of largest size. A coupling is the size of eQVzz/h, for the isotope's tabulated quadrupole moment Q (Stone, IAEA, INDC(NDS)-0833, 2021). A site's number counts its element's sites in the structure's order.", "Spin–orbit coupling is left out, which can move the gradients at and beside Pt. In our tests it moved some heavy elements' by next to nothing, and Bi's in Bi₂Se₃ by over half."], "caution": "Some of these results are doubtful; see the notes after them.", "values": {"sites": {"La": {"Vzz_1e21_V_per_m2": -3.49, "asymmetry": 0.31, "isotope": "139La", "quadrupole_coupling_size_MHz": 17.4, "highest_NQR_line_MHz": 3.69}, "Pt1": {"Vzz_1e21_V_per_m2": null}, "Pt2": {"Vzz_1e21_V_per_m2": null}, "Pt3": {"Vzz_1e21_V_per_m2": null}, "Ga": {"Vzz_1e21_V_per_m2": -5.79, "asymmetry": 0.0, "isotope": "69Ga", "quadrupole_coupling_size_MHz": 23.9, "highest_NQR_line_MHz": 12.0}, "As1": {"Vzz_1e21_V_per_m2": -6.22, "asymmetry": 0.0, "Vzz_axis": "along c", "isotope": "75As", "quadrupole_coupling_size_MHz": 46.7, "highest_NQR_line_MHz": 23.4}, "As2": {"Vzz_1e21_V_per_m2": -3.32, "asymmetry": 0.98, "isotope": "75As", "quadrupole_coupling_size_MHz": 25.0, "highest_NQR_line_MHz": 14.3}}}, "structure": {"cell": {"a": 4.398, "c": 10.131}, "sites": [["La", "2g", 0, 0.5, 0.2457], ["Pt", "1a", 0, 0, 0], ["Pt", "1b", 0.5, 0.5, 0], ["Pt", "2g", 0, 0.5, 0.6231], ["Ga", "1c", 0.5, 0.5, 0.5], ["As", "1d", 0, 0, 0.5], ["As", "2g", 0, 0.5, 0.8674]], "relaxed_in": "r²SCAN", "starting_structure": "a calculated one from the Alexandria database"}, "ground_state": {"method": "r²SCAN", "program": "dft", "energy_above_hull_meV_per_atom": 88, "magnetic_order": "none"}, "notes_on_the_results": {"notes": ["In 10²¹ V/m², Vzz comes out as −4.32 (asymmetry 0.00) at Pt1, −4.6 (asymmetry 0.00) at Pt2 and −4.39 (asymmetry 0.86) at Pt3. That isn't given as a value, since it's what is left of large parts that cancel, on which our codes have disagreed.", "By Löwdin's projections, As1's p orbital along the axis of Vzz holds 1.25 electrons, and the two across it 1.12 each on average; As2's p orbital along the axis of Vzz holds 1.24 electrons, and the two across it 1.19 each on average. These counts move charge from anions to cations, so they compare only between sites with like neighbours, and to about 0.03 electron. In our tests an imbalance of under 0.2 electron followed the gradient poorly.", "At La and Ga, a coarser mesh of k-points may change the gradient by up to a quarter, or by 0.04 × 10²¹ V/m² where it is small.", "Where the asymmetry is near 1, Vzz's sign and axis say little."]}, "run_times": {"this_property": ["r²SCAN single point with electric field gradients (10 atoms, 2,028 k-points): 26 s on 16 vCPUs (AMD EPYC).", "r²SCAN single point with electric field gradients (10 atoms, 968 k-points): 58 s on 4 vCPUs (AMD EPYC).", "r²SCAN single point (10 atoms, 432 k-points): 41 s on 4 vCPUs (AMD EPYC).", "Together these used 14 vCPU-minutes."]}}